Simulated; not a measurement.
{"material": "amorphous Sn₆₉Zn₃₁ oxide", "nominal_atomic_percent": {"O": 62.83, "Sn": 25.65, "Zn": 11.52}, "how_its_cells_were_made": "The learned potential PET-MAD-S 1.6 cooled 6 melts of about 101 atoms (starting temperature 3400 to 3800 K) at 75 to 83 K/ps, with its pressure corrected to DFT's, to 45% of their starting temperature, and then to 300 K in a few ps. VASP, in r²SCAN+rVV10 without spin, then relaxed each glass's atoms and volume at 0 K. Springs kept the hot anions from pairing. So fast a quench leaves more disorder than a real glass has, and the composition may really crystallise or unmix.", "cell": "Number 3 of 6. One cell's values scatter about the glass's.", "atoms_in_the_cell": {"O": 64, "Sn": 26, "Zn": 12}, "structure": {"method": "A learned potential's quench, last relaxed in r²SCAN+rVV10 by our DFT code.", "cubic_cell_side_angstrom": 10.947, "positions_angstrom": {"O": [[6.95, 10.07, 1.56], [1.41, 2.68, 5.16], [0.29, 10.53, 1.47], [0.56, 3.07, 2.53], [1.38, 5.31, 4.33], [10.03, 2.05, 7.68], [10.56, 5.73, 9.39], [8.83, 7.02, 7.36], [5.77, 7.6, 0.84], [10.25, 9.82, 8.05], [0.47, 7.33, 6.03], [6.78, 3.35, 4.22], [2.46, 7.07, 1.02], [5.12, 4.84, 8.34], [8.76, 4.14, 8.4], [4.28, 8.24, 9.45], [1.61, 8.8, 8.35], [9.42, 10.53, 10.29], [5.31, 1.23, 1.06], [9.59, 6.13, 4.15], [9.35, 0.18, 3.23], [2.07, 10.83, 10.11], [8.46, 4.67, 5.86], [10.84, 10.47, 5.45], [9.92, 3.32, 10.81], [7.04, 8.42, 4.05], [4.61, 9.7, 4.08], [4.19, 1.58, 3.53], [0.22, 8.15, 10.75], [6.35, 3.68, 1.32], [9.34, 2.05, 5.21], [0.88, 8.42, 3.4], [6.49, 2.43, 6.86], [5.06, 8.52, 6.81], [2.44, 6.31, 9.01], [6.63, 0.84, 3.94], [2.57, 3.45, 7.93], [4.49, 0.57, 8.72], [2.55, 1.92, 1.29], [9.14, 8.66, 1.78], [1.79, 0.66, 7.15], [4.58, 0.59, 6.08], [6.11, 6.11, 5.21], [8.9, 3.88, 2.95], [3.47, 3.97, 2.65], [7.05, 2.13, 9.71], [3.86, 9.93, 1.47], [4.01, 2.72, 9.97], [10.94, 5.97, 1.47], [2.6, 8.83, 5.88], [8.31, 1.63, 1.42], [0.28, 4.54, 6.96], [6.5, 10.07, 9.37], [7.99, 7.95, 9.66], [0.9, 2.1, 9.6], [1.88, 0.41, 3.79], [3.76, 7.02, 3.74], [3.12, 6.19, 6.38], [1.63, 4.39, 10.53], [4.08, 3.68, 5.57], [7.27, 6.13, 2.39], [4.28, 5.01, 0.33], [7.61, 5.21, 10.54], [7.53, 10.42, 7.0]], "Sn": [[0.22, 10.31, 3.49], [2.32, 2.38, 3.29], [0.2, 1.35, 6.16], [2.0, 7.28, 4.69], [8.99, 10.65, 1.28], [5.29, 10.87, 2.59], [10.75, 3.67, 8.96], [8.39, 9.71, 8.66], [8.25, 1.96, 3.46], [10.0, 6.0, 6.16], [7.26, 8.12, 2.14], [2.64, 1.43, 8.81], [1.11, 6.34, 10.64], [2.18, 4.3, 6.13], [8.41, 2.91, 6.81], [10.7, 4.82, 3.03], [0.46, 9.79, 9.7], [5.29, 7.95, 4.79], [4.42, 3.02, 1.09], [3.41, 4.62, 9.45], [7.6, 5.19, 4.08], [7.96, 3.22, 0.17], [8.62, 6.11, 9.11], [5.59, 10.45, 7.42], [3.21, 7.82, 7.81], [5.37, 2.15, 5.07]], "Zn": [[2.29, 10.93, 1.11], [6.09, 8.21, 9.95], [0.59, 9.15, 6.71], [5.04, 5.16, 6.45], [0.84, 2.78, 0.56], [3.16, 10.58, 5.13], [3.81, 8.32, 0.46], [6.12, 5.61, 0.8], [5.79, 3.05, 8.64], [10.9, 7.9, 1.77], [5.79, 0.66, 10.3], [3.36, 5.81, 2.14]]}}, "density": {"method": "The volume that VASP's r²SCAN+rVV10 gave after the learned potential's quench.", "known_error": "It was 4% from the measured density (root mean square) in 45 oxide glasses and dense films.", "g_per_cm3": 6.2}, "thermal_conductivity": {"method": "Calculated by the harmonic theory of Allen and Feldman, in r²SCAN+rVV10 without spin, by our plane-wave PAW DFT code. That relaxed the cell's atoms again at its volume, to 0.003 eV/Å, and found its force constants by perturbation theory, at 500 eV and Γ. They were interpolated to 4×4×4 wavevectors, with the long-ranged forces of the Born charges. A mode's diffusivity sums its couplings to the others by the heat flux, and we gave that sum's delta function a Gaussian's standard deviation of 1 meV, which is four spacings of the lower half of the modes. The modes have Bose–Einstein statistics, and the structure is frozen at every temperature. Anharmonicity, the long free paths of sound waves, any electrons' heat and a film's interfaces are left out.", "known_error": "It usually reads low, and it failed its check on films. For about 55 bulk oxide glasses at room temperature, it gave a median 0.8 of the measured value, and 0.65 to 1.1 for eight in ten. About a quarter of those were measured as diffusivities, which we multiplied by our own heat capacities. For 19 oxide and nitride films the median was 0.8 too, but that range was 0.5 to 1.6, and it predicted the changes between one laboratory's films no better than assuming none. In–Zn and In–Ga–Zn oxides read 0.45 to 0.75, and no oxide of Hf or Zr could be checked. Other temperatures are nearly unchecked, and the cold values can be much lower still, as Si₃N₄'s was at 100 K.", "at_300_k_w_per_m_k": 0.793, "along_x_y_and_z_at_300_k_w_per_m_k": [0.765, 0.803, 0.81], "by_temperature_w_per_m_k": {"100 K": 0.441, "150 K": 0.582, "200 K": 0.678, "250 K": 0.745, "300 K": 0.793, "400 K": 0.852, "500 K": 0.884, "600 K": 0.903}}, "dielectric_response": {"method": "Perturbation theory in r²SCAN+rVV10 by our DFT code, on a shifted 2×2×2 mesh, with the ions' part from the harmonic modes at Γ. One soft mode can dominate that part in a cell.", "known_error": "These weren't themselves checked against measurements. In 356 oxide cells both constants were a median 2% above those of a method in VASP, whose static constant erred by about 25% against measured oxides. That one was 1.6 to 1.8 times too high for five of nine films with much La or Zr, and only 0.4 to 0.6 of the four highest measured constants, those of Nb₂O₅, SrTa₂O₆, LaLuO₃ and a bismuth borate.", "electronic_dielectric_constant": 4.21, "static_dielectric_constant": 12.6, "mean_born_charges_e": {"O": -2.04, "Sn": 4.02, "Zn": 2.17}}, "run_times": ["r²SCAN+rVV10 relaxation, perturbation theory with a field and Allen–Feldman sums in our DFT code (102 atoms): 747 s on 16 vCPUs (AMD EPYC)."]}